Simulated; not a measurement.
{"what": "The passage of one Bi atom through graphene with a divacancy whose 4 rim atoms are replaced by N and O in turn.", "series": ["Metals through graphene with a divacancy whose 4 rim atoms are replaced by N and O in turn (the metal changes)", "Bi through openings in graphene (the opening changes)"], "method": "Plane-wave PAW DFT in our DFT code, with a smooth cutoff about 540 eV, Gaussian smearing of 0.05 eV, a dipole correction and a search for lower electronic states at each minimum and top. Structures, and every value that names no other method, are from r²SCAN+rVV10 on a shifted 2×2 k-mesh, at its own lattice constant. The values of HSE06+rVV10, rev-vdW-DF2, RPBE are single points at those structures, and not their own minima or saddles. HSE06's rVV10 has our DFT code's own fitted damping. RPBE has no dispersion. Each value under energies includes the change that r²SCAN+rVV10 gave on a shifted 4×4 k-mesh. The periodic cell is neutral, with one guest, and the sheet free-standing, with no substrate, metal film or field. Energies are static, with no zero-point or thermal terms, and with collinear spin and no spin–orbit coupling.", "search": "The learned potential PET-MAD-S 1.6 proposed the structures: it dropped the atom on up to ten spots of each face (or of one, where they're alike) and put it at 16 random places in the sheet, all within 2.5 Å of the defect's middle, and relaxed 15 ways through, of which 1 had its minima relaxed in DFT. The minima and tops given here were then relaxed in r²SCAN+rVV10, with every atom free and the cell fixed, the tops by a climbing elastic band. The atom was also dropped into the widest channel in r²SCAN+rVV10 itself. The path is the lowest over all those hops, which may be joined through copies by symmetry. Hops that looked far lower than the highest weren't climbed. No path was tried on which the atom stays behind in place of one of the sheet's, so a lower route may exist. The landings and the path were chosen on the coarser k-mesh. In choosing the deepest minimum, two more within 0.15 eV of the lowest were also compared on the finer one.", "lab_check": "The barriers are unchecked, as we found no measured one for a metal's passage through a known opening. Against related measurements, mostly on supported sheets or bulk crystals, r²SCAN+rVV10 missed two of our marks. Taking a top under the free atom's energy plus 0.3 eV as passable, it gave 4 of 5 reported outcomes (3 of them inferred with DFT's help), but not the only one that was blocked, Au at bilayer silica. For K on graphene it gave a binding 46% (0.46 eV) stronger, and a height just over 7% lower, than those on graphite, against marks of 25% and 7%. It met our marks on 6 bond lengths in graphene's holes (1.2% off on average; 4 are EXAFS fits of N-doped carbon powders) and on adatoms' sites and magnetism (5 of 6 right, but not Co's site).", "known_errors": "The search can miss a lower path or minimum. A second one, with other random starts and twice the effort, moved 5 of 58 random cases' barriers by over 0.1 eV: one down by 0.4 eV (53%), and four up by 8 to 14%. Another learned potential led DFT to a barrier over 0.1 eV lower in 2 of 27 (by 4 to 5%), and to such a deeper minimum in 1 of 28 (by 7% of its binding). Cells about twice as large moved 10 barriers by 0.05 eV on average (1.5% of their mean, but 45% of the smallest), and their binding energies by up to 7%, though the cases that depend most on the k-mesh weren't among them. In 4 cases VASP, on the same structures, differed by up to 0.02 eV in the barrier (at most 8%) and up to 0.13 eV in the binding energy (29% of that one).", "definitions": "A minimum counts if the guest has pulled none of the sheet's atoms from its place and lies within 3.3 Å of the defect's axis, or else only where no other was found. A landing is the lowest such one that an atom dropped from that side relaxed into, which can lie within the sheet, or at which the proposed paths stopped at over 0.5 Å from the middle on that side, if the way from there has the same top. A barrier is the path's top over that landing, so it leaves out the energy to get away again afterwards. The binding energy is the free atom's and the empty sheet's, less that of the deepest minimum that counts, which needn't lie on the path. A height is over the sheet's middle plane, as that lies about the atom. The solid metal is rhombohedral Bi.", "doubts": ["Some of these results are doubtful; see the notes after them."], "empty_sheet": {"cell": "C66O2N2", "unstrained_lattice_constant_A": 2.455, "faces_are_alike": true, "widest_straight_channel_radius_to_the_nuclei_A": 1.89, "buckling_A": 0.01, "cell_moment_muB": {"r²SCAN+rVV10": 0.0, "HSE06+rVV10": 0.0, "rev-vdW-DF2": 0.0, "RPBE": 0.0}, "work_function_of_the_upper_face_eV": 4.34, "about": "This is the lowest form that was found from starts near the plain cut. One whose atoms have hopped to other sites could be lower.", "largest_move_as_the_opening_relaxed_A": 0.11}, "free_atom_moment_muB": {"r²SCAN+rVV10": 3.0, "HSE06+rVV10": 3.0, "rev-vdW-DF2": 3.0, "RPBE": 3.0}, "outcome": "The highest hop stays outside the sheet, on one face, so the crossing itself is easier than the barrier.", "energies": {"barrier_from_above_eV": {"r²SCAN+rVV10": 1.57, "HSE06+rVV10": 1.8, "rev-vdW-DF2": 1.33, "RPBE": 1.39}, "binding_energy_eV": {"r²SCAN+rVV10": 0.36, "HSE06+rVV10": 0.38, "rev-vdW-DF2": 0.52, "RPBE": -0.28}, "top_over_the_free_atom_eV": {"r²SCAN+rVV10": 1.22, "HSE06+rVV10": 1.42, "rev-vdW-DF2": 0.81, "RPBE": 1.66}, "deepest_minimum_over_the_solid_metal_eV": {"r²SCAN+rVV10": 2.19}, "top_over_the_solid_metal_eV": {"r²SCAN+rVV10": 3.77}, "deepest_minimum_over_an_adatom_on_the_perfect_sheet_eV": {"r²SCAN+rVV10": -0.18, "HSE06+rVV10": -0.18, "rev-vdW-DF2": -0.34, "RPBE": 0.16}, "top_over_an_adatom_on_the_perfect_sheet_eV": {"r²SCAN+rVV10": 1.4, "HSE06+rVV10": 1.62, "rev-vdW-DF2": 0.99, "RPBE": 1.55}}, "agreement": {"barrier_from_above": "The 4 functionals span 0.47 eV (30% of r²SCAN+rVV10's value), and agree on the sign.", "binding_energy": "The 4 functionals span 0.80 eV (222% of r²SCAN+rVV10's value), and differ in sign.", "top_over_the_free_atom": "The 4 functionals span 0.85 eV (70% of r²SCAN+rVV10's value), and agree on the sign."}, "rates": {"about": "log₁₀ of the passages a second of an atom at the upper landing, by Arrhenius's law with an assumed, and not calculated, attempt frequency of 10¹³ per second. It leaves out getting away on the far side, and the atom's leaving by easier ways.", "at_100_C": {"r²SCAN+rVV10": -8.2, "HSE06+rVV10": -11.3, "rev-vdW-DF2": -5.0, "RPBE": -5.8, "spread_in_decades": 6.3}, "at_400_C": {"r²SCAN+rVV10": 1.2, "HSE06+rVV10": -0.5, "rev-vdW-DF2": 3.0, "RPBE": 2.6, "spread_in_decades": 3.5}}, "landing_from_above": {"height_A": 2.06, "nearest_neighbours_A": {"N": [2.29]}, "guest_hirshfeld_moment_muB": 1.68, "guest_bader_charge_e": 0.66, "largest_move_of_a_sheet_atom_A": 0.32, "cell_moment_muB": {"r²SCAN+rVV10": 2.0, "HSE06+rVV10": 2.0, "rev-vdW-DF2": 1.98, "RPBE": 2.0}, "about_the_moments": "On the finer k-mesh r²SCAN+rVV10 gives the cell 1.29 μB, so these moments, and the splitting of any levels, come partly from the coarser one.", "work_function_of_the_upper_face_eV": 3.68}, "top_of_the_path": {"height_A": -1.16, "nearest_neighbours_A": {"O": [2.12], "N": [2.31, 2.41]}, "guest_hirshfeld_moment_muB": 0.1, "guest_bader_charge_e": 1.48, "sheet_bonds_opened": ["C–O from 1.37 to 2.64 Å"], "largest_move_of_a_sheet_atom_A": 2.03, "cell_moment_muB": {"r²SCAN+rVV10": 1.0, "HSE06+rVV10": 1.0, "rev-vdW-DF2": 0.63, "RPBE": 0.86}, "about_the_moments": "On the finer k-mesh r²SCAN+rVV10 gives the cell 0.76 μB, so these moments, and the splitting of any levels, come partly from the coarser one.", "work_function_of_the_upper_face_eV": 4.16, "energy_of_bending_the_sheet_alone_eV": 4.02}, "path": {"about": "From above to below, in r²SCAN+rVV10, without the finer mesh. Energies count from the landing from above, and the images' include the smearing's entropy.", "steps": [{"minimum_eV": 0.0, "height_A": 2.06, "nearest_neighbours_A": {"N": [2.29]}}, {"hop": "climbed", "top_eV": 0.16, "images_height_A": [2.06, 2.04, 1.76, 1.62, 1.62], "images_eV": [0.0, 0.0, 0.16, 0.12, 0.12], "images_cell_moment_muB": [2.0, 2.0, 1.0, 1.0, 1.0]}, {"minimum_eV": 0.12, "height_A": 1.62, "nearest_neighbours_A": {"N": [2.32, 2.32]}}, {"hop": "climbed", "top_eV": 1.07, "images_height_A": [1.62, 2.05, 1.47, 1.29, 1.25], "images_eV": [0.12, 0.02, 1.07, 0.23, 0.11], "images_cell_moment_muB": [1.0, 2.0, 0.0, 0.0, 0.0], "its_dips_relaxed": [{"minimum_eV": 0.0, "height_A": 2.06, "nearest_neighbours_A": {"N": [2.29]}}]}, {"minimum_eV": 0.11, "height_A": 1.25, "nearest_neighbours_A": {"O": [2.19], "N": [2.2], "C": [2.25]}}, {"hop": "climbed", "top_eV": 1.25, "images_height_A": [1.25, 1.08, -0.05, -0.88, -1.06], "images_eV": [0.11, 0.36, 1.28, 0.85, 0.76], "images_cell_moment_muB": [0, 0, 0, 0, 0]}, {"minimum_eV": 0.76, "height_A": -1.06, "nearest_neighbours_A": {"O": [2.15], "C": [2.3], "N": [2.34]}}, {"hop": "climbed", "top_eV": 1.6, "images_height_A": [-1.06, -1.16, -1.31, -1.6, -1.62], "images_eV": [0.76, 1.6, 1.25, 0.39, 0.12], "images_cell_moment_muB": [0.0, 1.0, 1.0, 1.0, 1.0]}, {"minimum_eV": 0.12, "height_A": -1.62, "nearest_neighbours_A": {"N": [2.32, 2.32]}}, {"hop": "a copy of another by symmetry", "top_eV": 0.16, "images_height_A": [-1.62, -1.62, -1.76, -2.04, -2.06], "images_eV": [0.12, 0.12, 0.16, 0.0, 0.0], "images_cell_moment_muB": [1.0, 1.0, 1.0, 2.0, 2.0]}, {"minimum_eV": 0.0, "height_A": -2.06, "nearest_neighbours_A": {"N": [2.29]}}], "crosses_this_far_from_the_axis_A": 0.9}, "structures": {"about": "Cartesian positions in Å, from r²SCAN+rVV10, of the guest and of 24 of the sheet's atoms about its way.", "cell": [[14.728, 0.0, 0.0], [-7.364, 12.755, 0.0], [0.0, 0.0, 14.0]], "empty": ["C -1.78 2.49 0.00", "O -0.57 1.84 0.00", "C -1.82 3.90 0.00", "C 1.82 -3.90 0.00", "O 0.57 -1.84 0.00", "C 1.78 -2.49 0.00", "N 1.84 0.41 0.00", "C 2.99 -0.27 0.00", "C 0.62 2.51 0.00", "C 1.84 1.75 0.00", "C -0.61 4.62 0.00", "C 0.63 3.90 0.00", "C 2.97 -1.73 0.00", "C 4.28 0.38 0.00", "C 3.06 2.50 0.00", "C -4.28 -0.38 0.00", "C -4.29 -1.79 0.00", "C -3.06 -2.50 0.00", "C -2.99 0.27 0.00", "N -1.84 -0.41 0.00", "C -2.97 1.73 0.00", "C -0.63 -3.90 0.00", "C -1.84 -1.75 0.00", "C -0.62 -2.51 0.00"], "landing_from_above": ["Bi -0.53 0.09 2.13", "C -1.79 2.51 0.01", "O -0.58 1.85 -0.04", "C -1.82 3.91 -0.03", "C 1.82 -3.90 0.01", "O 0.57 -1.85 0.07", "C 1.79 -2.50 0.05", "N 1.83 0.41 0.04", "C 2.99 -0.27 0.04", "C 0.63 2.52 -0.06", "C 1.84 1.76 -0.03", "C -0.60 4.63 -0.06", "C 0.63 3.91 -0.07", "C 2.97 -1.73 0.05", "C 4.27 0.37 0.01", "C 3.06 2.50 -0.04", "C -4.26 -0.37 0.07", "C -4.29 -1.79 0.05", "C -3.06 -2.50 0.03", "C -3.01 0.30 0.16", "N -1.84 -0.42 0.32", "C -2.98 1.74 0.09", "C -0.63 -3.92 -0.01", "C -1.83 -1.79 0.13", "C -0.62 -2.53 0.05"], "top_of_the_path": ["Bi -0.26 0.07 -1.40", "C -1.89 2.44 -0.16", "O 0.06 2.10 -1.91", "C -1.82 3.84 -0.26", "C 1.80 -3.90 0.05", "O 0.56 -1.82 0.21", "C 1.78 -2.50 0.01", "N 1.88 0.48 -0.61", "C 2.99 -0.28 -0.27", "C 0.88 2.64 -1.03", "C 1.96 1.86 -0.57", "C -0.60 4.59 -0.38", "C 0.68 3.94 -0.52", "C 2.95 -1.73 -0.13", "C 4.25 0.37 -0.09", "C 3.12 2.53 -0.15", "C -4.30 -0.38 0.24", "C -4.32 -1.80 0.26", "C -3.09 -2.51 0.30", "C -3.05 0.28 0.24", "N -1.86 -0.41 0.33", "C -3.04 1.72 0.09", "C -0.64 -3.92 0.26", "C -1.86 -1.79 0.33", "C -0.66 -2.52 0.28"]}, "notes_on_the_results": {"doubts": ["The finer k-mesh moved r²SCAN+rVV10's binding energy from 0.42 to 0.36 eV, so it probably depends on the cell's size too."]}, "run_times": ["relaxation with r²SCAN+rVV10 in our DFT code (2 atoms): 4 s on 8 vCPUs (AMD EPYC).", "starting structures, relaxed by the learned potential PET-MAD-S 1.6 (70 atoms): 54 s on 4 vCPUs (AMD EPYC).", "r²SCAN+rVV10 relaxations in our DFT code, with searches for lower electronic states, 12 runs (70 to 71 atoms): 152 to 862 s each on 16 vCPUs (AMD EPYC, Intel Xeon).", "a search for resting places and paths, by the learned potential PET-MAD-S 1.6 (71 atoms): 518 s on 8 vCPUs (Intel Xeon).", "r²SCAN+rVV10 climbing elastic band in our DFT code, with a search for lower electronic states at its top, 4 runs (71 atoms): 494 to 2,404 s each on 16 vCPUs (Intel Xeon).", "single points in our DFT code, with searches for lower electronic states, by r²SCAN+rVV10, rev-vdW-DF2, RPBE, 6 runs (1 to 71 atoms): 77 to 632 s each on 16 vCPUs (AMD EPYC, AMD EPYC 9755, Intel Xeon, Intel Xeon 6975P-C).", "HSE06+rVV10 single point in our DFT code, started from r²SCAN+rVV10's, with searches for lower electronic states, 2 runs (71 atoms): 28 to 30 s each on one H100.", "single points in our DFT code, with searches for lower electronic states, by r²SCAN+rVV10 (70 atoms): 423 s on 16 vCPUs (Intel Xeon).", "HSE06+rVV10 single point in our DFT code, started from r²SCAN+rVV10's, with searches for lower electronic states, 2 runs (1 to 70 atoms): 13 to 43 s each on one H200.", "r²SCAN+rVV10 relaxation of the solid metal in our DFT code (2 atoms): 20 s on 8 vCPUs (AMD EPYC)."]}